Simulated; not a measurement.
{"material": "amorphous Si₂Ta₂O₉ on monolayer MoTe₂", "family": "amorphous insulators on monolayer channels", "design": {"channel": "MoTe2", "host": "Si", "guest": "Ta", "share": 0.5, "nitrogen": 0}, "what": "one periodic stack of amorphous Si₂Ta₂O₉ and monolayer MoTe₂, with two interfaces", "formula": "Mo12Ta22H8O103Si22Te24", "method": "A stack is periodic, with one perfect trigonal prismatic sheet of 12 formula units between the two faces of a film of the insulator. The film was melted and quenched alone by the learned potential PET-MAD, with every mass set to 25 u, and four hydrogens on each face, which extra anions balance (two H₂O in an oxide). Restraints kept it within 21 Å, the anions apart, and each hydrogen on an anion near its face. That potential, with D3's dispersion, laid the sheet on the film and set the stack's height. Then r²SCAN+rVV10 relaxed its atoms for up to about eight steps at Γ, and r²SCAN at one other k-point lined up the sheet and the film's middle by the potentials at their atoms. The insulator's edges are medians over 6 cells of the glass alone, which PET-MAD quenched and r²SCAN relaxed. They are from PBE0 with 1/ε∞ of exact exchange, in one snapshot of PET-MAD's zero-point and 300 K vibrations. The sheet is cut from the 2H crystal, as r²SCAN+rVV10 relaxes that. Its edges are the free sheet's in HSE06, each moved as spin–orbit coupling moves r²SCAN's. The code is our DFT code, but for the crystal, the spin–orbit shifts and the glass's ε∞, which are VASP's.", "check_against_measurements": {"summary": "This method failed its check, against 20 barriers for holes by photoemission on MoS₂ and WS₂ of one or more layers. A change of insulator was 1.31 eV off (root mean square), where 0.5 was allowed and predicting no change gives 1.28. The values were 1.0 eV off, and the worst, one each of TiO₂ and ZnO, 2.5 eV. Three changes of channel on silica were 0.95 eV off, against 0.57. Six conduction edges by internal photoemission were from 0.4 eV too low to 1.4 eV too high. These figures are from before hydrogen was tethered to the anions in the melt. The channel's gap, which the barrier for electrons subtracts, is unchecked, as are the density, the permittivity and the bonds.", "properties": {}}, "caveats": ["The barriers rest on the dipoles of the film's faces, which the potential and the assumed amount of hydrogen set, and the standard errors leave that out. The potential feels no long-range field, and nothing keeps a film unpolarised. So a stack's barriers are for the film's middle, between faces whose own can differ by 2 eV. An insulator that is grown on a sheet may meet it quite differently, and its screening of the sheet's gap isn't included.", "A stack has a gap if r²SCAN gives it over 0.3 eV at its one k-point. The others are averaged in, and the mean is unsound if they are the majority.", "By our own rule, a cell is partly crystallised if its cations' strongest Bragg peak is over half a perfect crystal's. Glassy ones have 0.15 to 0.4 of it, and some lie between.", "The hybrid's gaps of these glasses can miss those of real films by about 2 eV either way. Silica's is 9.9 eV against a measured 8.9 (Afanas'ev and Stesmans, 2000).", "The quick quench leaves defects in some films, such as molecules of water, or silicon with under four anions."], "against_photoemission": "This very pair wasn't compared. In the check's SiO₂ on multilayer MoTe₂, the insulator's conduction edge over the channel's valence edge is 0.28 eV below one group's measured value. This design may miss by another amount.", "this_stack": {"electron_barrier_ev": 1.097, "hole_barrier_ev": 4.29, "r2scan_gap_at_one_k_point_ev": 1.366}, "mean_of_all_stacks": {"electron_barrier_ev": 0.762, "hole_barrier_ev": 4.623, "percent_with_a_gap": 93.75}, "partly_crystallised": false, "strongest_bragg_peak_of_the_cations": 0.21, "closest_pair_across_without_hydrogen": {"atoms": "Te–O", "angstrom": 3.24}, "hydrogens_on_no_anion": 0, "quench_ps": 13.8, "structure_from_learned_potential": {"lattice_angstrom": [[12.271, 0.0, 0.0], [-6.135, 10.627, 0.0], [0.0, 0.0, 27.802]], "sites_fractional": [["Mo", 0.1596, 0.6477, 0.0603], ["Te", 0.828, 0.3151, 0.9941], ["Te", 0.827, 0.3133, 0.1239], ["Mo", 0.327, 0.9822, 0.0604], ["Te", 0.9944, 0.6471, 0.9948], ["Te", 0.9929, 0.6483, 0.1244], ["Mo", 0.1602, 0.1478, 0.0591], ["Te", 0.828, 0.8132, 0.9936], ["Te", 0.8271, 0.8149, 0.1223], ["Mo", 0.3274, 0.4811, 0.0594], ["Te", 0.9961, 0.1495, 0.9934], ["Te", 0.992, 0.1461, 0.1232], ["Mo", 0.4921, 0.8127, 0.0581], ["Te", 0.1611, 0.4824, 0.9949], ["Te", 0.1599, 0.4801, 0.1241], ["Mo", 0.4943, 0.3142, 0.0595], ["Te", 0.1618, 0.9817, 0.9947], ["Te", 0.159, 0.981, 0.1242], ["Mo", 0.6608, 0.6476, 0.0585], ["Te", 0.3276, 0.3145, 0.9948], ["Te", 0.3271, 0.3139, 0.1238], ["Mo", 0.829, 0.9812, 0.0573], ["Te", 0.493, 0.6457, 0.9941], ["Te", 0.4948, 0.6488, 0.1233], ["Mo", 0.6613, 0.1488, 0.0587], ["Te", 0.3227, 0.8149, 0.9961], ["Te", 0.3287, 0.8148, 0.1243], ["Mo", 0.8277, 0.4808, 0.0593], ["Te", 0.4928, 0.147, 0.9949], ["Te", 0.4963, 0.1484, 0.1244], ["Mo", 0.9944, 0.8146, 0.0588], ["Te", 0.6606, 0.48, 0.9945], ["Te", 0.6613, 0.482, 0.1237], ["Mo", 0.9936, 0.3142, 0.0589], ["Te", 0.6607, 0.9817, 0.9939], ["Te", 0.661, 0.9788, 0.1209], ["O", 0.0504, 0.3282, 0.589], ["O", 0.8772, 0.0856, 0.6103], ["Si", 0.4325, 0.7747, 0.8495], ["O", 0.5622, 0.3474, 0.4603], ["O", 0.4295, 0.2294, 0.7379], ["O", 0.5302, 0.3837, 0.5652], ["O", 0.8012, 0.3294, 0.821], ["O", 0.2554, 0.5219, 0.4712], ["Ta", 0.9177, 0.8989, 0.264], ["O", 0.766, 0.1798, 0.547], ["O", 0.1503, 0.4553, 0.7281], ["Si", 0.3709, 0.0446, 0.3797], ["Si", 0.4383, 0.8624, 0.4144], ["O", 0.3219, 0.6906, 0.748], ["O", 0.1258, 0.6234, 0.5914], ["Ta", 0.9516, 0.7284, 0.7458], ["O", 0.9147, 0.524, 0.3502], ["Ta", 0.19, 0.908, 0.6746], ["O", 0.9026, 0.8804, 0.4822], ["O", 0.8945, 0.0554, 0.5132], ["O", 0.544, 0.8667, 0.3775], ["O", 0.308, 0.2947, 0.4362], ["O", 0.4794, 0.5133, 0.4913], ["O", 0.1172, 0.2821, 0.3062], ["Ta", 0.3677, 0.8041, 0.6977], ["Ta", 0.3113, 0.6956, 0.5839], ["Ta", 0.9239, 0.1892, 0.5536], ["O", 0.0036, 0.8514, 0.7997], ["O", 0.4303, 0.6232, 0.4033], ["O", 0.2024, 0.0581, 0.7018], ["Si", 0.0548, 0.1364, 0.324], ["O", 0.7913, 0.6651, 0.539], ["O", 0.007, 0.24, 0.682], ["O", 0.9724, 0.546, 0.2566], ["O", 0.1979, 0.7343, 0.6719], ["O", 0.9045, 0.0037, 0.6985], ["O", 0.0147, 0.768, 0.6715], ["O", 0.6799, 0.2188, 0.4684], ["O", 0.5069, 0.0629, 0.5291], ["O", 0.7892, 0.4486, 0.4287], ["Si", 0.7879, 0.8601, 0.7032], ["Si", 0.6117, 0.2529, 0.3327], ["Ta", 0.8531, 0.2058, 0.8101], ["Ta", 0.4273, 0.3381, 0.4935], ["Si", 0.017, 0.3663, 0.7031], ["O", 0.4277, 0.798, 0.4642], ["O", 0.945, 0.5733, 0.7169], ["O", 0.4725, 0.1744, 0.355], ["O", 0.5945, 0.7532, 0.3175], ["O", 0.3559, 0.9523, 0.6966], ["Si", 0.0249, 0.5603, 0.3116], ["O", 0.2469, 0.0548, 0.7933], ["O", 0.0682, 0.0493, 0.2819], ["O", 0.6996, 0.8599, 0.7465], ["O", 0.5428, 0.9307, 0.7219], ["Ta", 0.8464, 0.4492, 0.7703], ["O", 0.6718, 0.6062, 0.6155], ["O", 0.3083, 0.758, 0.3835], ["Si", 0.2044, 0.1449, 0.4199], ["Si", 0.6473, 0.1084, 0.5078], ["O", 0.3001, 0.9402, 0.3373], ["O", 0.7616, 0.0268, 0.8311], ["Ta", 0.7258, 0.521, 0.5731], ["O", 0.69, 0.1095, 0.7689], ["O", 0.6853, 0.3771, 0.7387], ["Si", 0.4514, 0.292, 0.6116], ["O", 0.9055, 0.076, 0.3319], ["O", 0.4111, 0.6804, 0.5386], ["O", 0.831, 0.7622, 0.7219], ["O", 0.2668, 0.3472, 0.5217], ["O", 0.2026, 0.8625, 0.8468], ["Ta", 0.2133, 0.3435, 0.5856], ["O", 0.8662, 0.5461, 0.6121], ["Ta", 0.448, 0.6482, 0.4729], ["Ta", 0.0207, 0.6034, 0.6443], ["Si", 0.712, 0.139, 0.2721], ["O", 0.1502, 0.1949, 0.8536], ["Si", 0.6985, 0.3576, 0.471], ["O", 0.779, 0.9443, 0.4085], ["O", 0.6971, 0.8366, 0.5467], ["O", 0.8247, 0.8412, 0.3201], ["O", 0.125, 0.7091, 0.3178], ["Si", 0.8876, 0.1057, 0.6669], ["O", 0.0395, 0.5298, 0.7977], ["O", 0.6852, 0.0306, 0.3113], ["O", 0.1094, 0.1145, 0.4641], ["O", 0.9181, 0.2458, 0.8738], ["O", 0.2762, 0.5114, 0.6], ["Ta", 0.1945, 0.5489, 0.7885], ["O", 0.4196, 0.1487, 0.6032], ["O", 0.8302, 0.941, 0.2254], ["O", 0.3138, 0.5179, 0.3227], ["O", 0.5474, 0.3425, 0.658], ["O", 0.4695, 0.9048, 0.8195], ["Si", 0.5598, 0.2802, 0.7078], ["O", 1.0, 0.4462, 0.6605], ["O", 0.6669, 0.9995, 0.4836], ["Si", 0.1479, 0.2636, 0.8038], ["O", 0.7564, 0.1016, 0.6802], ["O", 0.3632, 0.1744, 0.517], ["O", 0.1362, 0.1369, 0.3698], ["Si", 0.1706, 0.4123, 0.3368], ["O", 0.1726, 0.9646, 0.5247], ["O", 0.7449, 0.4209, 0.5229], ["O", 0.1457, 0.3692, 0.3934], ["O", 0.1457, 0.8264, 0.7497], ["O", 0.2038, 0.4115, 0.816], ["O", 0.9441, 0.7758, 0.2335], ["Ta", 0.7688, 0.7799, 0.5887], ["O", 0.5827, 0.1642, 0.6944], ["O", 0.0002, 0.2085, 0.7879], ["O", 0.3621, 0.7669, 0.2984], ["Ta", 0.1707, 0.3547, 0.4608], ["O", 0.4155, 0.758, 0.6407], ["Si", 0.6424, 0.0832, 0.7129], ["Ta", 0.7323, 0.9249, 0.3447], ["O", 0.0226, 0.2978, 0.4933], ["O", 0.8546, 0.2604, 0.2726], ["Ta", 0.6258, 0.918, 0.7915], ["Si", 0.7833, 0.4197, 0.3721], ["O", 0.6636, 0.4054, 0.3386], ["O", 0.2196, 0.9458, 0.612], ["Ta", 0.0377, 0.9996, 0.524], ["O", 0.2251, 0.2417, 0.7612], ["O", 0.6239, 0.7453, 0.463], ["Si", 0.2711, 0.7968, 0.3312], ["Si", 0.1544, 0.904, 0.8], ["O", 0.449, 0.7987, 0.907], ["Ta", 0.3404, 0.0212, 0.5543], ["O", 0.9421, 0.8928, 0.5797], ["Ta", 0.4348, 0.6899, 0.3417], ["O", 0.439, 0.9939, 0.4161], ["O", 0.2757, 0.0663, 0.4128], ["O", 0.6164, 0.1942, 0.2809], ["O", 0.6824, 0.0722, 0.2195], ["O", 0.3251, 0.3022, 0.6201], ["O", 0.7325, 0.2673, 0.3647], ["O", 0.8531, 0.5988, 0.7922], ["O", 0.5513, 0.7628, 0.8273], ["Si", 0.2785, 0.149, 0.7469], ["O", 0.0852, 0.4731, 0.3218], ["O", 0.3274, 0.8502, 0.5636], ["Ta", 0.7585, 0.9061, 0.4772], ["O", 0.7288, 0.8258, 0.6505], ["O", 0.2944, 0.6583, 0.8409], ["O", 0.0911, 0.1519, 0.5627], ["O", 0.9009, 0.327, 0.7423], ["H", 0.7215, 0.0201, 0.2173], ["H", 0.9201, 0.4588, 0.2473], ["H", 0.917, 0.2509, 0.2904], ["H", 0.9542, 0.7042, 0.2411], ["H", 0.1746, 0.1318, 0.8503], ["H", 0.96, 0.2026, 0.8861], ["H", 0.5306, 0.8651, 0.917], ["H", 0.2929, 0.9015, 0.8492]]}, "structure_after_r2scan": {"lattice_angstrom": [[12.271, 0.0, 0.0], [-6.135, 10.627, 0.0], [0.0, 0.0, 27.802]], "sites_fractional": [["Mo", 0.0746, 0.6134, 0.0558], ["Te", 0.7423, 0.2783, 0.9901], ["Te", 0.7431, 0.279, 0.1209], ["Mo", 0.2448, 0.9447, 0.0559], ["Te", 0.909, 0.6117, 0.9903], ["Te", 0.9081, 0.6106, 0.121], ["Mo", 0.0774, 0.1147, 0.0552], ["Te", 0.7433, 0.7782, 0.9901], ["Te", 0.7417, 0.7771, 0.121], ["Mo", 0.2451, 0.4448, 0.0551], ["Te", 0.9104, 0.1118, 0.9905], ["Te", 0.9113, 0.1126, 0.1202], ["Mo", 0.404, 0.7738, 0.0551], ["Te", 0.0756, 0.4452, 0.9916], ["Te", 0.0758, 0.4443, 0.1193], ["Mo", 0.4069, 0.2758, 0.0554], ["Te", 0.0761, 0.9444, 0.9918], ["Te", 0.0756, 0.9455, 0.1195], ["Mo", 0.5757, 0.6148, 0.0551], ["Te", 0.2435, 0.2785, 0.99], ["Te", 0.2431, 0.2787, 0.1205], ["Mo", 0.7467, 0.9443, 0.0557], ["Te", 0.4086, 0.6116, 0.9897], ["Te", 0.4087, 0.6113, 0.1204], ["Mo", 0.5763, 0.1152, 0.0559], ["Te", 0.2395, 0.777, 0.9906], ["Te", 0.2416, 0.7774, 0.121], ["Mo", 0.745, 0.4448, 0.0553], ["Te", 0.409, 0.1109, 0.9906], ["Te", 0.4094, 0.1121, 0.121], ["Mo", 0.9062, 0.7754, 0.0558], ["Te", 0.5759, 0.4452, 0.9916], ["Te", 0.5759, 0.4456, 0.119], ["Mo", 0.9065, 0.2759, 0.0553], ["Te", 0.5771, 0.9454, 0.9935], ["Te", 0.5741, 0.9426, 0.1187], ["O", 0.0678, 0.3319, 0.5893], ["O", 0.8968, 0.0874, 0.6104], ["Si", 0.4293, 0.8146, 0.8427], ["O", 0.5763, 0.3511, 0.461], ["O", 0.4495, 0.2473, 0.7394], ["O", 0.5463, 0.3931, 0.5653], ["O", 0.8112, 0.3364, 0.8189], ["O", 0.2738, 0.5369, 0.4742], ["Ta", 0.9433, 0.8938, 0.2647], ["O", 0.7883, 0.1855, 0.5475], ["O", 0.165, 0.4554, 0.7302], ["Si", 0.4021, 0.0556, 0.3773], ["Si", 0.4684, 0.8738, 0.4144], ["O", 0.3402, 0.6816, 0.7458], ["O", 0.1475, 0.6347, 0.5935], ["Ta", 0.971, 0.7429, 0.7461], ["O", 0.9493, 0.5135, 0.3553], ["Ta", 0.2154, 0.9198, 0.6788], ["O", 0.9207, 0.8803, 0.486], ["O", 0.9212, 0.0618, 0.5122], ["O", 0.5726, 0.8742, 0.3781], ["O", 0.3203, 0.3001, 0.4394], ["O", 0.4949, 0.5197, 0.4923], ["O", 0.1433, 0.2838, 0.3073], ["Ta", 0.3916, 0.8121, 0.7025], ["Ta", 0.3323, 0.7045, 0.5873], ["Ta", 0.9455, 0.1925, 0.5535], ["O", 0.0228, 0.8754, 0.7951], ["O", 0.4505, 0.6309, 0.4063], ["O", 0.2232, 0.0681, 0.7059], ["Si", 0.0768, 0.1372, 0.3256], ["O", 0.8153, 0.6755, 0.5415], ["O", 0.0228, 0.2464, 0.6818], ["O", 0.9943, 0.5601, 0.2604], ["O", 0.221, 0.7462, 0.6748], ["O", 0.8915, 0.0123, 0.7043], ["O", 0.0385, 0.7819, 0.6738], ["O", 0.6982, 0.2257, 0.4701], ["O", 0.5289, 0.0684, 0.5308], ["O", 0.8032, 0.4495, 0.4279], ["Si", 0.7903, 0.8619, 0.7058], ["Si", 0.6445, 0.2545, 0.3288], ["Ta", 0.8686, 0.2162, 0.8095], ["Ta", 0.446, 0.3455, 0.4964], ["Si", 0.0332, 0.373, 0.7037], ["O", 0.4559, 0.8122, 0.4654], ["O", 0.9673, 0.5854, 0.7175], ["O", 0.5028, 0.1798, 0.3492], ["O", 0.6182, 0.7547, 0.3193], ["O", 0.3768, 0.9598, 0.7023], ["Si", 0.0521, 0.5629, 0.313], ["O", 0.2765, 0.063, 0.7957], ["O", 0.0908, 0.0465, 0.2859], ["O", 0.6945, 0.8397, 0.7504], ["O", 0.5761, 0.9424, 0.7121], ["Ta", 0.8666, 0.4619, 0.7708], ["O", 0.6871, 0.6124, 0.6152], ["O", 0.337, 0.7672, 0.3853], ["Si", 0.228, 0.1489, 0.4216], ["Si", 0.6686, 0.1143, 0.5087], ["O", 0.3244, 0.945, 0.3377], ["O", 0.7771, 0.0399, 0.8284], ["Ta", 0.748, 0.5306, 0.5746], ["O", 0.7076, 0.1154, 0.7646], ["O", 0.7057, 0.3929, 0.7383], ["Si", 0.4718, 0.3026, 0.6126], ["O", 0.9285, 0.0819, 0.3342], ["O", 0.4323, 0.6916, 0.5412], ["O", 0.8492, 0.7749, 0.7212], ["O", 0.2849, 0.3555, 0.5231], ["O", 0.1916, 0.8599, 0.8515], ["Ta", 0.2317, 0.3493, 0.5867], ["O", 0.8886, 0.5588, 0.614], ["Ta", 0.469, 0.6594, 0.4749], ["Ta", 0.0435, 0.6158, 0.6467], ["Si", 0.7472, 0.1398, 0.2687], ["O", 0.145, 0.191, 0.8561], ["Si", 0.7138, 0.3632, 0.4712], ["O", 0.805, 0.947, 0.4097], ["O", 0.7186, 0.848, 0.5487], ["O", 0.8494, 0.8456, 0.3213], ["O", 0.1481, 0.7118, 0.3223], ["Si", 0.8978, 0.1164, 0.6664], ["O", 0.0532, 0.5298, 0.7981], ["O", 0.7093, 0.0268, 0.3075], ["O", 0.1349, 0.0977, 0.4663], ["O", 0.9292, 0.2587, 0.8727], ["O", 0.2943, 0.5169, 0.6007], ["Ta", 0.2106, 0.5522, 0.7899], ["O", 0.448, 0.1621, 0.6045], ["O", 0.859, 0.9391, 0.2264], ["O", 0.3457, 0.5198, 0.3243], ["O", 0.5683, 0.3582, 0.6586], ["O", 0.4652, 0.9043, 0.7938], ["Si", 0.5787, 0.2954, 0.709], ["O", 0.0224, 0.4574, 0.6612], ["O", 0.6907, 0.0075, 0.4837], ["Si", 0.1617, 0.2702, 0.8072], ["O", 0.7764, 0.1353, 0.6729], ["O", 0.3806, 0.1812, 0.5199], ["O", 0.1528, 0.1419, 0.3738], ["Si", 0.199, 0.4176, 0.3357], ["O", 0.1942, 0.965, 0.5296], ["O", 0.7607, 0.4304, 0.5228], ["O", 0.1712, 0.3843, 0.3932], ["O", 0.1647, 0.8318, 0.7539], ["O", 0.2255, 0.4205, 0.8192], ["O", 0.9609, 0.7634, 0.2372], ["Ta", 0.7877, 0.7892, 0.5906], ["O", 0.5943, 0.1755, 0.6952], ["O", 0.0187, 0.2218, 0.7882], ["O", 0.3845, 0.7684, 0.3003], ["Ta", 0.1967, 0.372, 0.4606], ["O", 0.4327, 0.7623, 0.6443], ["Si", 0.661, 0.0971, 0.7083], ["Ta", 0.7585, 0.9286, 0.3446], ["O", 0.0467, 0.3022, 0.4929], ["O", 0.8864, 0.2639, 0.2754], ["Ta", 0.6399, 0.9291, 0.7889], ["Si", 0.8096, 0.4163, 0.3724], ["O", 0.7021, 0.4083, 0.3336], ["O", 0.2505, 0.9627, 0.6166], ["Ta", 0.0588, 0.0013, 0.5261], ["O", 0.2445, 0.249, 0.7667], ["O", 0.6454, 0.7507, 0.4662], ["Si", 0.2951, 0.8012, 0.333], ["Si", 0.1708, 0.9158, 0.8025], ["O", 0.4172, 0.886, 0.8895], ["Ta", 0.3632, 0.0298, 0.5573], ["O", 0.9618, 0.8987, 0.5836], ["Ta", 0.459, 0.6934, 0.3428], ["O", 0.4704, 0.0062, 0.4143], ["O", 0.3133, 0.0868, 0.4104], ["O", 0.6532, 0.1971, 0.2776], ["O", 0.7283, 0.0792, 0.2156], ["O", 0.3432, 0.3076, 0.6214], ["O", 0.7541, 0.2628, 0.3663], ["O", 0.8766, 0.6135, 0.7927], ["O", 0.5633, 0.813, 0.841], ["Si", 0.3003, 0.1594, 0.7511], ["O", 0.1238, 0.4845, 0.3157], ["O", 0.3498, 0.8595, 0.5675], ["Ta", 0.7814, 0.9125, 0.4773], ["O", 0.7385, 0.8295, 0.652], ["O", 0.3059, 0.6788, 0.8379], ["O", 0.1115, 0.1564, 0.5635], ["O", 0.9149, 0.3353, 0.7414], ["H", 0.7619, 0.0219, 0.2134], ["H", 0.9305, 0.4822, 0.2459], ["H", 0.9576, 0.2527, 0.2811], ["H", 0.9628, 0.6856, 0.2426], ["H", 0.2186, 0.2014, 0.8729], ["H", 0.9598, 0.2128, 0.8915], ["H", 0.4851, 0.9192, 0.9131], ["H", 0.2673, 0.8991, 0.8708]]}, "definitions": "The barrier for holes is the channel's valence edge less the insulator's, and that for electrons is the insulator's conduction edge less the channel's. By our own rule, the glass's valence edge passes over one filled level for every 20 anions, which in oxides usually puts it 0.2 to 0.7 eV under the highest, and with nitrogen can put it further. Its conduction edge passes over up to as many empty levels that are spread over fewer than ten atoms.", "run_times": ["r²SCAN and HSE06 on the channel in our DFT code, 2 runs (3 to 12 atoms): 17 to 235 s each on 16 vCPUs (AMD EPYC, Intel Xeon).", "melt, quench and vibrations of the glass with PET-MAD, 6 runs (104 atoms): 1,718 to 2,191 s each on 4 vCPUs (AMD EPYC).", "r²SCAN relaxation of the glass in our DFT code, 6 runs (104 atoms): 182 to 539 s each on 16 vCPUs (AMD EPYC, Intel Xeon).", "levels of the glass in our DFT code, once with HSE06 and twice with dielectric-dependent PBE0, 6 runs (104 atoms): 229 to 577 s each on 16 vCPUs (AMD EPYC, Intel Xeon).", "melt and quench of the film with PET-MAD, 16 runs (155 atoms): 921 to 2,681 s each on 4 vCPUs (AMD EPYC, Intel Xeon).", "relaxation of the sheet on the film with PET-MAD and D3, 16 runs (191 atoms): 321 to 770 s each on 4 vCPUs (AMD EPYC, Intel Xeon).", "r²SCAN+rVV10 relaxation of the stack in our DFT code, 16 runs (191 atoms): 99 to 500 s each on 16 vCPUs (AMD EPYC, Intel Xeon)."]}